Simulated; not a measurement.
{"material": "amorphous Si₀.₉B₀.₁O₀.₇₈N₀.₇₈ on 4H-SiC", "family": "amorphous insulators on GaN and silicon carbide", "design": {"channel": "4H-SiC", "host": "Si", "guest": "B", "share": 0.1, "nitrogen": 0.5}, "what": "one cell of amorphous Si₀.₉B₀.₁O₀.₇₈N₀.₇₈", "formula": "B5N39O39Si45", "method": "Quenched from the melt with the learned potential PET-MAD, which also gave the vibrations, and relaxed with its cell in r²SCAN (our DFT code). The gap with vibrations is from one snapshot, so its difference from the gap at rest is noisy. A gap is at Γ. It passes over one filled level for every 20 anions, and up to as many empty ones that are spread over fewer than ten atoms. The optical permittivity is from r²SCAN in VASP.", "check_against_measurements": {"summary": "Barriers for holes were compared with 18 photoemission values from three groups, mostly of simple oxides on GaN. A change of insulator within one group's values was 0.63 eV off, against 1.03 eV for predicting no change, but among the metal oxides alone it was hardly better than predicting no change. Barriers for electrons failed the same check (1.6 eV off, no better than no change), and oxynitrides, the interface's own dipole and the other properties are unchecked.", "properties": {"barrier for holes": {"bar": "missed, with an error in a change of 0.63 eV, where 0.5 was allowed and predicting no change gives 1.03", "least_change_taken_as_resolved": "0.65 eV"}}, "failed": {"barrier for electrons": "an error in a change of 1.63 eV, against a bar of 0.50 and 1.60 for predicting no change"}}, "known_limit": "Against 12 measured cases on GaN and SiC, ten of this method's conduction edges were within about 0.8 eV, as often high as low. MgO's was about 3 eV too low, and that of an oxide of Al and Ti 1.5 eV too high. So a change in the barrier for electrons between insulators was no better than predicting none.", "caveats": ["By our own rule, a cell is partly crystallised if its cations' strongest Bragg peak is over half a perfect crystal's. Glassy ones have 0.15 to 0.4 of it, and some lie between.", "The hybrid's gaps of these glasses can miss those of real films by about 2 eV either way. Silica's is 9.9 eV against a measured 8.9 (Afanas'ev and Stesmans, 2000), and MgO's barriers on GaN are 2.3 eV for holes and 0.1 for electrons, against a measured 1.2 and 2.8 (Supardan and colleagues, 2019)."], "quench_ps": 13.8, "partly_crystallised": false, "density_g_cm3": 2.546, "optical_permittivity_zz": 3.017, "gap_ev": {"r2scan": 4.133, "hse06": 5.054, "dielectric_dependent_pbe0": 6.552, "dielectric_dependent_pbe0_with_vibrations": 6.044}, "cations": {"B": {"anions_around": 3.0, "median_bond_angstrom": 1.456}, "Si": {"anions_around": 3.978, "median_bond_angstrom": 1.692}}, "largest_force_left_ev_angstrom": 0.027, "structure_from_learned_potential": {"lattice_angstrom": [[11.78, 0.0, 0.0], [0.0, 11.78, 0.0], [0.0, 0.0, 11.78]], "sites_fractional": [["N", 0.2443, 0.5748, 0.0292], ["Si", 0.0147, 0.4273, 0.5881], ["N", 0.5781, 0.589, 0.7439], ["Si", 0.8473, 0.8921, 0.8612], ["N", 0.3824, 0.3966, 0.6008], ["O", 0.1804, 0.7529, 0.8595], ["O", 0.1965, 0.7513, 0.1938], ["O", 0.0382, 0.3796, 0.4612], ["Si", 0.9057, 0.751, 0.4068], ["Si", 0.4782, 0.3985, 0.4861], ["O", 0.0889, 0.2954, 0.8798], ["N", 0.3661, 0.842, 0.9897], ["N", 0.6281, 0.4247, 0.2124], ["N", 0.4129, 0.6545, 0.8467], ["Si", 0.2748, 0.0992, 0.7906], ["O", 0.5517, 0.9883, 0.2361], ["Si", 0.3034, 0.7244, 0.2775], ["N", 0.0626, 0.705, 0.0241], ["Si", 0.4877, 0.8944, 0.3142], ["Si", 0.2751, 0.6568, 0.5261], ["Si", 0.9077, 0.1982, 0.3199], ["Si", 0.1329, 0.2831, 0.1919], ["Si", 0.6803, 0.8192, 0.6543], ["Si", 0.0347, 0.6794, 0.623], ["Si", 0.2959, 0.4688, 0.3269], ["Si", 0.9468, 0.7758, 0.066], ["N", 0.7369, 0.8881, 0.5339], ["Si", 0.3082, 0.8974, 0.4647], ["Si", 0.4987, 0.0913, 0.1622], ["Si", 0.4497, 0.3347, 0.9765], ["O", 0.9497, 0.9876, 0.8551], ["N", 0.1453, 0.0639, 0.7191], ["N", 0.2887, 0.2469, 0.7661], ["N", 0.9417, 0.7678, 0.5453], ["Si", 0.9919, 0.0562, 0.745], ["O", 0.0753, 0.4763, 0.9654], ["O", 0.7759, 0.7152, 0.3761], ["O", 0.9658, 0.8985, 0.1279], ["N", 0.4302, 0.4189, 0.3521], ["Si", 0.1478, 0.6445, 0.1164], ["Si", 0.4661, 0.7786, 0.0815], ["O", 0.1867, 0.9546, 0.4952], ["N", 0.1704, 0.6946, 0.6056], ["N", 0.5596, 0.8068, 0.388], ["Si", 0.77, 0.3891, 0.1928], ["Si", 0.2477, 0.4058, 0.5491], ["Si", 0.4325, 0.9211, 0.7002], ["Si", 0.8652, 0.2256, 0.592], ["O", 0.5858, 0.8409, 0.0639], ["Si", 0.1093, 0.0313, 0.5769], ["N", 0.9772, 0.9827, 0.6172], ["N", 0.4246, 0.0551, 0.7583], ["N", 0.3858, 0.0392, 0.0884], ["O", 0.8802, 0.6919, 0.1541], ["N", 0.7252, 0.2203, 0.6231], ["O", 0.4119, 0.8057, 0.2145], ["O", 0.2366, 0.2988, 0.4572], ["O", 0.2185, 0.3809, 0.2453], ["O", 0.3424, 0.2524, 0.9879], ["Si", 0.7489, 0.1978, 0.7661], ["O", 0.9074, 0.3524, 0.6257], ["Si", 0.4102, 0.3208, 0.7235], ["Si", 0.942, 0.593, 0.2309], ["Si", 0.1817, 0.3457, 0.7861], ["O", 0.9159, 0.8741, 0.3414], ["N", 0.5168, 0.2327, 0.68], ["O", 0.882, 0.1941, 0.4578], ["O", 0.6079, 0.0687, 0.0413], ["B", 0.0677, 0.36, 0.9764], ["O", 0.0029, 0.6848, 0.7602], ["O", 0.4002, 0.6602, 0.6018], ["N", 0.4846, 0.6351, 0.0888], ["N", 0.6058, 0.4379, 0.5584], ["O", 0.2367, 0.4572, 0.853], ["O", 0.9768, 0.6482, 0.3518], ["Si", 0.4732, 0.6936, 0.7163], ["N", 0.5794, 0.2627, 0.9788], ["N", 0.0496, 0.2365, 0.3009], ["N", 0.1427, 0.395, 0.6542], ["Si", 0.5105, 0.5335, 0.859], ["Si", 0.5295, 0.3211, 0.2952], ["O", 0.0678, 0.5572, 0.1873], ["N", 0.452, 0.4003, 0.8422], ["B", 0.3431, 0.9649, 0.997], ["O", 0.8573, 0.4872, 0.2318], ["O", 0.3369, 0.8451, 0.7627], ["N", 0.2972, 0.7578, 0.4166], ["N", 0.6711, 0.6891, 0.5729], ["Si", 0.884, 0.945, 0.2285], ["Si", 0.6881, 0.3621, 0.9553], ["B", 0.5248, 0.1327, 0.7525], ["O", 0.0895, 0.1526, 0.513], ["Si", 0.5635, 0.5039, 0.1018], ["N", 0.265, 0.0441, 0.93], ["B", 0.1879, 0.5053, 0.945], ["Si", 0.3628, 0.5522, 0.1063], ["Si", 0.6303, 0.5628, 0.6169], ["N", 0.8898, 0.1592, 0.7267], ["N", 0.3194, 0.5845, 0.2424], ["N", 0.6204, 0.4948, 0.9645], ["Si", 0.0444, 0.7301, 0.8826], ["Si", 0.8723, 0.8829, 0.6003], ["O", 0.7832, 0.3625, 0.056], ["N", 0.4343, 0.4306, 0.0843], ["Si", 0.6108, 0.2811, 0.5723], ["N", 0.4932, 0.2174, 0.2109], ["N", 0.6319, 0.1192, 0.8253], ["O", 0.7575, 0.9345, 0.1705], ["O", 0.0536, 0.3177, 0.0828], ["N", 0.5527, 0.2748, 0.4408], ["B", 0.6056, 0.1476, 0.9457], ["Si", 0.3157, 0.7638, 0.8726], ["O", 0.204, 0.1762, 0.1403], ["O", 0.8102, 0.2783, 0.2644], ["O", 0.3902, 0.9241, 0.5706], ["Si", 0.6786, 0.9409, 0.0601], ["O", 0.3732, 0.9593, 0.36], ["O", 0.8964, 0.0762, 0.2609], ["Si", 0.6785, 0.7784, 0.4496], ["Si", 0.1056, 0.262, 0.4323], ["Si", 0.29, 0.1383, 0.0418], ["O", 0.9779, 0.5557, 0.5901], ["N", 0.9108, 0.7856, 0.9273], ["O", 0.7516, 0.3168, 0.8411], ["O", 0.7472, 0.938, 0.9438], ["N", 0.5452, 0.8279, 0.7103], ["N", 0.2536, 0.5216, 0.4592], ["N", 0.7995, 0.8587, 0.7302]]}, "structure_after_r2scan": {"lattice_angstrom": [[11.803, -0.125, -0.183], [-0.125, 11.746, -0.061], [-0.183, -0.061, 11.707]], "sites_fractional": [["N", 0.2434, 0.5745, 0.0297], ["Si", 0.0171, 0.4259, 0.5846], ["N", 0.5757, 0.5933, 0.7471], ["Si", 0.85, 0.8952, 0.8631], ["N", 0.3839, 0.3975, 0.5996], ["O", 0.1779, 0.7549, 0.8606], ["O", 0.1959, 0.7515, 0.1933], ["O", 0.037, 0.3782, 0.4569], ["Si", 0.9021, 0.7494, 0.4073], ["Si", 0.4782, 0.3995, 0.4874], ["O", 0.0902, 0.2894, 0.8715], ["N", 0.3643, 0.8416, 0.9898], ["N", 0.6292, 0.4272, 0.2159], ["N", 0.4115, 0.6559, 0.8472], ["Si", 0.2766, 0.0993, 0.7913], ["O", 0.5549, 0.9912, 0.2424], ["Si", 0.3041, 0.7267, 0.2776], ["N", 0.0597, 0.6988, 0.0229], ["Si", 0.4872, 0.8971, 0.3166], ["Si", 0.2721, 0.6592, 0.5252], ["Si", 0.9049, 0.1958, 0.3185], ["Si", 0.1311, 0.2787, 0.188], ["Si", 0.6777, 0.8232, 0.6538], ["Si", 0.0331, 0.6784, 0.6216], ["Si", 0.2959, 0.4699, 0.325], ["Si", 0.9461, 0.7697, 0.0653], ["N", 0.7351, 0.8874, 0.5319], ["Si", 0.3072, 0.9015, 0.4647], ["Si", 0.5024, 0.0916, 0.1649], ["Si", 0.4511, 0.3346, 0.9776], ["O", 0.956, 0.9884, 0.8566], ["N", 0.1454, 0.0644, 0.7186], ["N", 0.2907, 0.246, 0.7626], ["N", 0.9375, 0.7662, 0.5476], ["Si", 0.9942, 0.0566, 0.7451], ["O", 0.0754, 0.4693, 0.9625], ["O", 0.7712, 0.7113, 0.3752], ["O", 0.9648, 0.892, 0.1318], ["N", 0.4294, 0.4195, 0.3521], ["Si", 0.1474, 0.6411, 0.1163], ["Si", 0.4654, 0.7803, 0.0814], ["O", 0.1865, 0.9577, 0.4934], ["N", 0.1684, 0.6942, 0.6041], ["N", 0.5552, 0.8033, 0.3867], ["Si", 0.7685, 0.3885, 0.1977], ["Si", 0.2491, 0.4078, 0.5466], ["Si", 0.4332, 0.923, 0.7044], ["Si", 0.8644, 0.222, 0.5923], ["O", 0.5836, 0.8444, 0.0588], ["Si", 0.1081, 0.0319, 0.575], ["N", 0.9762, 0.9839, 0.6146], ["N", 0.4272, 0.0569, 0.7645], ["N", 0.3876, 0.0392, 0.0901], ["O", 0.8796, 0.683, 0.15], ["N", 0.726, 0.2222, 0.624], ["O", 0.4103, 0.8098, 0.2133], ["O", 0.2357, 0.2996, 0.4539], ["O", 0.2175, 0.3804, 0.2406], ["O", 0.3428, 0.2513, 0.9877], ["Si", 0.7523, 0.2001, 0.7683], ["O", 0.914, 0.3479, 0.6257], ["Si", 0.4122, 0.3215, 0.7222], ["Si", 0.9443, 0.5901, 0.2322], ["Si", 0.1845, 0.3427, 0.7826], ["O", 0.9124, 0.8737, 0.3452], ["N", 0.5175, 0.2337, 0.6804], ["O", 0.8801, 0.1904, 0.4569], ["O", 0.6111, 0.0701, 0.0432], ["B", 0.0674, 0.3524, 0.9693], ["O", 0.0003, 0.6833, 0.7582], ["O", 0.3976, 0.6623, 0.6018], ["N", 0.4861, 0.6379, 0.0926], ["N", 0.6071, 0.4382, 0.5649], ["O", 0.2379, 0.4542, 0.8548], ["O", 0.9778, 0.6524, 0.3523], ["Si", 0.4715, 0.6965, 0.7182], ["N", 0.5805, 0.2647, 0.977], ["N", 0.0468, 0.2349, 0.2964], ["N", 0.1465, 0.3956, 0.6506], ["Si", 0.5098, 0.5367, 0.8612], ["Si", 0.53, 0.3251, 0.2958], ["O", 0.0683, 0.5551, 0.1894], ["N", 0.4523, 0.4017, 0.8432], ["B", 0.3424, 0.9639, 0.9978], ["O", 0.8611, 0.4825, 0.2429], ["O", 0.3371, 0.8439, 0.7614], ["N", 0.2946, 0.7611, 0.4169], ["N", 0.6655, 0.6908, 0.5735], ["Si", 0.8833, 0.9406, 0.2293], ["Si", 0.6886, 0.3662, 0.9557], ["B", 0.5277, 0.1348, 0.7537], ["O", 0.0889, 0.153, 0.5113], ["Si", 0.565, 0.5076, 0.1042], ["N", 0.2646, 0.0424, 0.9293], ["B", 0.1873, 0.5021, 0.9444], ["Si", 0.364, 0.5529, 0.1072], ["Si", 0.6299, 0.5652, 0.6226], ["N", 0.8893, 0.1561, 0.7275], ["N", 0.3212, 0.5867, 0.2428], ["N", 0.6208, 0.4981, 0.9674], ["Si", 0.0423, 0.7299, 0.8823], ["Si", 0.8703, 0.8827, 0.6001], ["O", 0.7828, 0.3673, 0.0602], ["N", 0.4358, 0.433, 0.0842], ["Si", 0.6106, 0.2826, 0.5748], ["N", 0.4971, 0.2202, 0.2079], ["N", 0.6361, 0.1215, 0.8268], ["O", 0.7561, 0.9279, 0.1708], ["O", 0.0525, 0.3074, 0.0746], ["N", 0.5527, 0.2776, 0.4405], ["B", 0.6089, 0.1498, 0.9471], ["Si", 0.3136, 0.7631, 0.8712], ["O", 0.206, 0.1737, 0.1405], ["O", 0.8053, 0.2732, 0.2636], ["O", 0.3901, 0.9296, 0.5732], ["Si", 0.6797, 0.9424, 0.0574], ["O", 0.3749, 0.9624, 0.3616], ["O", 0.895, 0.0732, 0.2582], ["Si", 0.6757, 0.7752, 0.4476], ["Si", 0.1044, 0.2614, 0.4295], ["Si", 0.2917, 0.1372, 0.0432], ["O", 0.9775, 0.5528, 0.5859], ["N", 0.9105, 0.7855, 0.9257], ["O", 0.7553, 0.3208, 0.844], ["O", 0.752, 0.9422, 0.945], ["N", 0.5454, 0.8311, 0.7123], ["N", 0.2532, 0.5229, 0.4566], ["N", 0.7993, 0.8637, 0.73]]}, "run_times": ["r²SCAN and HSE06 on the channel's crystal in our DFT code (8 atoms): 8 s on 16 vCPUs (Intel Xeon).", "melt, quench and vibrations of the glass with PET-MAD, 6 runs (128 atoms): 1,147 to 2,324 s each on 4 vCPUs (AMD EPYC, Intel Xeon).", "r²SCAN relaxation of the glass in our DFT code, 6 runs (128 atoms): 205 to 274 s each on 16 vCPUs (AMD EPYC, Intel Xeon).", "levels of the glass in our DFT code, once with HSE06 and twice with dielectric-dependent PBE0, 6 runs (128 atoms): 194 to 279 s each on 16 vCPUs (AMD EPYC, Intel Xeon).", "melt and quench of the insulator on the channel with PET-MAD, 10 runs (303 atoms): 920 to 2,549 s each on 16 vCPUs (AMD EPYC, Intel Xeon).", "r²SCAN relaxation of the stack in our DFT code, 10 runs (399 atoms): 136 to 517 s each on 16 vCPUs (AMD EPYC, Intel Xeon)."]}